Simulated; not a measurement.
{"material": "amorphous Si₆₀Na₂₆Ti₁₄ oxide", "family": "silicate glasses and oxynitrides", "design": {"base": "Si", "second": "Ti", "second_percent": 14, "third": "Na", "third_percent": 26, "fourth": null, "fourth_percent": 0, "nitrogen": 0}, "nominal_atomic_percent": {"Na": 9.96, "O": 61.69, "Si": 22.99, "Ti": 5.36}, "method": "One cell of this glass, which learned potentials quenched from the melt and DFT then relaxed. One cell's values scatter about the glass's. Springs kept the hot anions from pairing. So fast a quench leaves more disorder than a real glass has, and the composition may really crystallise or unmix. VASP then calculated the cells in r²SCAN+rVV10 at one k-point, without spin. A cell counts as relaxed if no force is over 0.15 eV/Å. A learned potential proposes how the ions follow a strain or a field, and directions in which it slides are pinned. That can leave one cell's modulus a fifth too high. The moduli are Voigt's averages, an upper bound. Neighbours are counted within 1.32 times the cation's usual distance to its three nearest anions, and their means are over the cations. The mean bond length averages each kind of bond's median. The formation energy is from the elements' crystals and molecules, whose runs had their own cutoff and k-meshes, with no correction. The electrons' responses are plain r²SCAN's. The spectrum is of independent electrons on a finer mesh, with the empty bands raised by HSE06's shift. Tauc's line is fitted where α is 30,000 to 200,000 per cm, and no gap is given where it ends well below the cells' lowest transitions. The index is at 633 nm, from ε∞ in a finite field, with that spectrum's dispersion.", "check_against_measurements": {"summary": "Against measurements on dense films and bulk glasses of oxides and oxynitrides, this method's mean error, and its root-mean-square error in a change, were: density 1% low and 5% (45 cases); Young's modulus 18% low and 21% (29 cases); index 1% high and 3% (34 cases); dielectric constant κ 3% low and 37% (76 cases); Tauc gap 13% low and 23% (31 cases, and 1 with no value). Over amorphous materials of all sorts, they were 1% high and 2% for 50 bond lengths, and 1% high and 13% for 53 coordination numbers. No formation energy or thermal conductivity was compared.", "properties": {"density": {"bar": "met", "least_change_taken_as_resolved": "12%"}, "Young's modulus": {"bar": "missed, with an error in a change of 21% (23% among films), against a bar of 11% and 64% for predicting no change", "least_change_taken_as_resolved": "26%"}, "refractive index": {"bar": "missed, with an error in a change of 4.1% among films, against a bar of 3.5% and 19% for predicting no change", "least_change_taken_as_resolved": "7%"}, "dielectric constant κ": {"bar": "missed, with an error in a change of 37% (45% among films), against a bar of 15% and 90% for predicting no change", "least_change_taken_as_resolved": "57%"}, "Tauc gap": {"bar": "missed, with an error in a change of 23%, against a bar of 9% and 39% for predicting no change", "least_change_taken_as_resolved": "26%"}, "mean bond length": {"bar": "missed, with an error in a change of 2.7% among films, against a bar of 2% and 22% for predicting no change", "least_change_taken_as_resolved": "4%"}, "mean coordination number": {"bar": "missed, with an error in a change of 13% (15% among films), against a bar of 10% and 69% for predicting no change", "least_change_taken_as_resolved": "17%"}}}, "atoms_in_the_cell": {"Na": 10, "O": 63, "Si": 23, "Ti": 6}, "density_g_per_cm3": 2.624, "youngs_modulus_gpa": 66.324, "mean_coordination": 4.641, "mean_bond_length_angstrom": 1.944, "formation_energy_ev_per_atom": -2.899, "static_dielectric_constant": 6.844, "refractive_index": 1.624, "tauc_gap_ev": 4.432, "bulk_modulus_gpa": 44.624, "shear_modulus_gpa": 26.481, "electronic_dielectric_constant": 2.576, "hse06_gap_between_levels_at_gamma_ev": 4.418, "failures": [], "structure_from_the_learned_potential": {"cubic_cell_side_angstrom": 11.149, "positions_angstrom": {"Na": [[10.668, 8.922, 2.429], [1.771, 5.156, 8.282], [1.046, 6.434, 0.23], [1.68, 11.044, 7.046], [8.221, 7.581, 1.071], [0.169, 1.602, 2.54], [6.393, 4.54, 5.692], [4.018, 2.789, 3.16], [7.205, 1.685, 1.291], [4.728, 0.486, 5.298]], "O": [[9.695, 6.846, 2.636], [9.209, 1.634, 3.904], [8.344, 1.512, 8.279], [11.051, 0.035, 10.437], [5.488, 3.872, 1.46], [1.961, 3.619, 4.0], [3.595, 0.516, 3.262], [7.69, 5.194, 1.233], [5.771, 10.777, 7.418], [6.925, 9.477, 5.573], [1.581, 8.714, 3.875], [4.49, 8.449, 9.846], [1.052, 2.545, 0.947], [7.298, 6.79, 10.151], [11.069, 10.897, 4.306], [3.906, 9.631, 1.729], [10.943, 0.914, 7.962], [9.425, 9.286, 0.298], [0.139, 6.219, 9.397], [3.794, 6.296, 8.39], [4.799, 3.96, 7.709], [7.454, 2.954, 10.48], [8.73, 3.847, 5.403], [4.897, 8.335, 6.797], [2.289, 7.933, 6.797], [2.473, 3.393, 6.595], [0.813, 5.574, 2.596], [1.579, 2.028, 9.524], [2.598, 6.168, 4.484], [5.228, 0.631, 1.167], [9.165, 0.121, 6.172], [10.337, 4.741, 7.451], [2.378, 4.344, 10.549], [3.053, 10.022, 5.263], [1.822, 1.248, 5.11], [2.149, 8.605, 0.394], [8.96, 6.835, 8.046], [8.96, 4.88, 9.707], [6.425, 5.971, 7.877], [10.1, 2.44, 9.926], [4.549, 7.885, 3.996], [4.824, 2.808, 5.35], [3.491, 6.352, 0.123], [9.278, 10.262, 8.779], [3.925, 1.424, 7.423], [5.483, 7.457, 1.459], [6.018, 10.588, 3.342], [3.644, 2.445, 0.081], [7.085, 8.16, 3.297], [1.373, 10.641, 2.129], [7.104, 8.584, 8.1], [8.487, 0.588, 10.78], [7.33, 3.366, 3.195], [5.414, 4.863, 10.086], [3.342, 10.151, 8.254], [9.851, 4.068, 3.016], [3.254, 4.793, 2.187], [4.987, 0.674, 9.7], [8.594, 10.287, 3.772], [2.883, 0.015, 11.129], [0.018, 3.099, 5.663], [6.129, 5.722, 3.382], [10.615, 5.616, 4.912]], "Si": [[6.63, 4.591, 2.31], [4.203, 0.937, 11.069], [7.461, 7.088, 8.576], [8.536, 1.961, 9.853], [5.69, 7.299, 3.049], [9.39, 0.367, 7.747], [10.225, 4.401, 5.907], [1.579, 2.804, 5.348], [2.004, 2.81, 10.921], [4.699, 10.873, 2.442], [6.196, 9.271, 6.984], [4.05, 2.909, 6.724], [9.974, 5.734, 8.727], [2.178, 5.12, 3.35], [10.454, 5.638, 3.247], [8.801, 3.212, 3.887], [4.468, 0.142, 8.258], [2.358, 10.048, 1.04], [0.11, 1.371, 9.532], [5.055, 5.325, 8.55], [9.541, 10.454, 10.435], [7.156, 9.592, 3.996], [9.572, 0.161, 4.599]], "Ti": [[4.066, 8.027, 0.32], [1.902, 10.683, 4.063], [7.398, 4.909, 10.596], [3.571, 8.191, 8.021], [2.835, 8.021, 4.921], [3.938, 4.68, 0.441]]}}, "structure_relaxed_by_dft": {"cubic_cell_side_angstrom": 11.117, "positions_angstrom": {"Na": [[10.709, 8.843, 2.587], [1.785, 5.014, 8.369], [1.051, 6.399, 0.251], [1.64, 10.88, 6.983], [8.231, 7.56, 1.09], [10.883, 0.916, 1.744], [6.362, 4.531, 5.664], [3.899, 2.786, 3.104], [7.142, 1.773, 1.3], [4.751, 0.54, 5.242]], "O": [[9.642, 6.862, 2.696], [9.179, 1.614, 3.858], [8.322, 1.527, 8.259], [10.991, 0.095, 10.478], [5.453, 3.867, 1.479], [1.975, 3.679, 4.024], [3.604, 0.512, 3.192], [7.657, 5.197, 1.254], [5.744, 10.749, 7.32], [6.915, 9.374, 5.518], [1.612, 8.715, 3.888], [4.564, 8.413, 9.775], [1.18, 2.374, 1.191], [7.25, 6.814, 10.138], [11.063, 10.854, 4.261], [3.956, 9.573, 1.681], [10.929, 0.919, 7.969], [9.4, 9.32, 0.381], [0.177, 6.202, 9.361], [3.759, 6.269, 8.323], [4.798, 3.943, 7.679], [7.39, 2.98, 10.438], [8.687, 3.809, 5.389], [4.836, 8.304, 6.748], [2.235, 8.009, 6.794], [2.442, 3.394, 6.595], [0.818, 5.633, 2.646], [1.559, 2.066, 9.612], [2.611, 6.208, 4.552], [5.265, 0.615, 1.125], [9.171, 0.127, 6.154], [10.242, 4.685, 7.473], [2.267, 4.319, 10.73], [3.091, 10.055, 5.227], [1.861, 1.257, 5.095], [2.198, 8.562, 0.296], [8.945, 6.848, 8.055], [8.941, 4.916, 9.746], [6.414, 5.961, 7.858], [10.057, 2.473, 9.925], [4.561, 7.902, 3.969], [4.779, 2.838, 5.291], [3.429, 6.334, 11.089], [9.245, 10.253, 8.785], [3.908, 1.436, 7.377], [5.421, 7.273, 1.437], [6.032, 10.574, 3.324], [3.678, 2.454, 0.082], [7.059, 8.148, 3.181], [1.398, 10.51, 2.083], [7.062, 8.578, 8.057], [8.451, 0.634, 10.788], [7.317, 3.332, 3.17], [5.382, 4.869, 10.058], [3.341, 10.132, 8.246], [9.814, 4.099, 3.01], [3.284, 4.926, 2.226], [5.015, 0.694, 9.628], [8.607, 10.232, 3.76], [2.916, 0.022, 11.081], [11.117, 3.067, 5.661], [6.129, 5.694, 3.433], [10.575, 5.597, 4.951]], "Si": [[6.604, 4.577, 2.331], [4.239, 0.945, 11.003], [7.434, 7.095, 8.559], [8.486, 1.996, 9.831], [5.669, 7.252, 3.035], [9.37, 0.38, 7.73], [10.173, 4.365, 5.922], [1.562, 2.808, 5.322], [2.001, 2.752, 11.059], [4.727, 10.832, 2.398], [6.151, 9.227, 6.919], [4.022, 2.921, 6.682], [9.952, 5.731, 8.725], [2.188, 5.179, 3.399], [10.418, 5.648, 3.285], [8.796, 3.196, 3.863], [4.464, 0.158, 8.195], [2.412, 9.98, 0.99], [0.104, 1.406, 9.525], [5.034, 5.317, 8.513], [9.484, 10.452, 10.434], [7.159, 9.547, 3.949], [9.574, 0.167, 4.573]], "Ti": [[4.093, 7.955, 0.256], [1.933, 10.712, 4.014], [7.356, 4.936, 10.585], [3.525, 8.173, 8.009], [2.867, 8.058, 4.947], [3.911, 4.711, 0.477]]}}, "run_times": ["melt and quench on the learned potential PET-MAD-S 1.6 (with VASP's single points, to correct its pressure), 6 runs (99 to 102 atoms): 5,541 to 7,692 s each on 4 vCPUs (AMD EPYC).", "r²SCAN+rVV10 relaxation in VASP, 6 runs (99 to 102 atoms): 1,081 to 4,453 s each on 16 vCPUs (AMD EPYC, Intel Xeon).", "r²SCAN response to a field in VASP, 4 runs (99 to 102 atoms): 968 to 2,199 s each on 16 vCPUs (AMD EPYC, Intel Xeon).", "r²SCAN response to a field in VASP (again, by damped steps, as the Born charges had missed their sum rule), 3 runs (99 atoms): 1,730 to 3,567 s each on 16 vCPUs (AMD EPYC, Intel Xeon).", "r²SCAN+rVV10 force constants in VASP, 4 runs (99 to 102 atoms): 911 to 1,571 s each on 16 vCPUs (AMD EPYC, Intel Xeon).", "r²SCAN+rVV10 elastic constants in VASP, 6 runs (99 to 102 atoms): 1,613 to 3,053 s each on 16 vCPUs (AMD EPYC, Intel Xeon).", "HSE06 levels in VASP, 4 runs (99 to 102 atoms): 195 to 271 s each on 16 vCPUs (AMD EPYC).", "r²SCAN optical spectrum in VASP, 4 runs (99 to 102 atoms): 402 to 1,149 s each on 16 vCPUs (AMD EPYC, Intel Xeon)."]}